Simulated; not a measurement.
{"formula": "SmAu2Si2", "space_group": "I4/mmm", "property": "relaxed structure and formation energy", "method": {"name": "r²SCAN", "program": "our DFT code", "known_error": "On compounds of trivalent lanthanides with 4f in the core in our tests, it missed measured volumes by 1.5% and five formation enthalpies by 0.1 eV per atom on average. Its competing phases and elements may have used one too. Put on one zero, their energies agreed within 0.13 meV per atom in nine of ten, but about one magnetic run in fifty ended in another state."}, "notes": ["A learned potential took the relaxation's first steps, and DFT finished it. No distortion of lower symmetry was looked for, except any that an order of spins or orbitals brings, so the crystal may be unstable against one.", "The values with spin–orbit coupling rest on a further run, with no atom moved. All the others leave it out. The coupling's change in the states at the Fermi level is from a coarse mesh of k-points, which in our tests left it up to 0.06 per eV per atom off.", "The hull is built from a list of measured and predicted phases of these elements, in the same method. Most of those were relaxed by a learned potential and then loosely by DFT, which in a few left the potential's cell as it was.", "The states at the Fermi level are averaged over about 0.1 eV.", "The formation energy is relative to rhombohedral Sm, fcc Au and diamond Si.", "Our list of phases has no other structure of this formula, so none was compared.", "Sm is calculated as trivalent, with its 4f electrons held in the core, so their moment and levels are left out. Its PAW file is pslibrary's, regenerated with an added f projector that was set by agreement with VASP.", "Holding 4f in the core leaves false steps in formation energy from one lanthanide to the next. The energy above the hull mostly cancels these steps. A frozen 4f shell overstates the lanthanides' contraction. In our r²SCAN tests against measured cells, insulators' volumes were typically 2% too large with Pr or Nd and 1 to 2% too small with Dy to Tm, against 0.5% too large with Y, La or Lu.", "Its values with spin–orbit coupling are our DFT code's without it, plus the changes that VASP finds in r²SCAN, since our DFT code can't add it with our PAW files that hold 4f electrons in the core."], "values": {"formation_energy_eV_per_atom": -0.648, "energy_above_hull_meV_per_atom": 0, "band_gap_eV": 0.0, "states_at_fermi_level_per_eV_per_atom": 0.24, "unenhanced_sommerfeld_coefficient_mJ_per_K2_per_mol_of_atoms": 0.55, "density_g_per_cm3": 10.67, "volume_Å3_per_atom": 18.7, "magnetic_order_without_4f_moments": "none", "formation_energy_with_spin_orbit_eV_per_atom": -0.644, "band_gap_with_spin_orbit_eV": 0.0, "states_at_fermi_level_with_spin_orbit_per_eV_per_atom": 0.24, "dimensions_of_bonding": 3, "is_polar": false, "nearest_neighbours_Å": {"Si–Si": 2.32, "Au–Si": 2.55, "Sm–Si": 3.24}, "neighbours": {"Sm": "8 Si at 3.24 Å and 8 Au at 3.33 Å", "Au": "4 Si at 2.55 Å, 4 Au at 3.03 Å and 4 Sm at 3.33 Å", "Si": "1 Si at 2.32 Å, 4 Au at 2.55 Å and 4 Sm at 3.24 Å"}, "lowest_mixture_of_other_formulas": [{"formula": "Sm2Au6Si3", "space_group": "P-62m", "share_of_atoms": 0.44, "formation_energy_eV_per_atom": -0.61, "structure_is_from": "Alexandria"}, {"formula": "Sm3Au4Si4", "space_group": "Immm", "share_of_atoms": 0.44, "formation_energy_eV_per_atom": -0.825, "structure_is_from": "OQMD"}, {"formula": "Si", "share_of_atoms": 0.12}], "energy_above_that_mixture_meV_per_atom": -17}, "structure": {"cell": {"a": 4.28, "c": 10.207}, "sites": [["Sm", "2a", 0, 0, 0], ["Au", "4d", 0, 0.5, 0.25], ["Si", "4e", 0, 0, 0.3866]], "relaxed_in": "r²SCAN", "before_relaxation": {"source": "a calculated one from the Materials Project", "space_group": "I4/mmm", "cell": {"a": 4.295, "c": 10.154}, "sites": [["Sm", "2a", 0, 0, 0], ["Au", "4d", 0, 0.5, 0.25], ["Si", "4e", 0, 0, 0.3862]]}}, "measured": ["The measured magnetic order is antiferromagnetic, by magnetic measurements (Felner, Journal of Physics and Chemistry of Solids, 1975). The calculation holds the 4f electrons of Sm in the core, and so leaves out their moments.", "A real order can be non-collinear, or repeat over a longer distance than any of the few arrangements that are calculated."], "notes_on_the_results": {"notes": ["The relaxed crystal is itself among the listed phases, one from the Materials Project, and the Materials Project or the COD lists a sample in its space group.", "No lower state came from starting with parallel spins."]}, "run_times": {"relaxation_and_ground_state": ["The learned potential PET-OMat, first guess at the structure, which DFT may not use (5 atoms): 18 s on 4 vCPUs (AMD EPYC).", "Our DFT code, r²SCAN single point, 5 runs (5 atoms): from 6 s (400 k-points, light settings) to 10 s (972 k-points) on 4 vCPUs (AMD EPYC), summing to 40 s.", "Our DFT code, r²SCAN relaxation (5 atoms, 400 k-points, 5 steps): 8 s on 4 vCPUs (AMD EPYC).", "Our DFT code, r²SCAN single point with band energies (5 atoms, 512 k-points, bands at 199 k-points): 12 s on 4 vCPUs (AMD EPYC)."]}}